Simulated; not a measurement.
{"formula": "K2Cu2USe4", "space_group": "C2/m", "property": "Bader charges", "method": {"name": "r²SCAN+rVV10, with Bader's analysis of the density", "program": "our DFT code", "known_error": "In our tests on over 100 crystals, our DFT code's and VASP's mean charges of an element differed by 0.01 e in the median, and by about 0.3 e at most, in perchlorates, where our DFT code's match a calculation with all the electrons."}, "notes": ["Sites are numbered by element in the order of the structure's list, and are given only where an element's atoms differ by 0.05 e or more.", "A Bader charge is not an oxidation state: in a salt it's usually smaller, and in an alloy it also counts how the atoms share the space.", "Our own script averages the atoms' charges, and gives any maximum of the density on a bond between two like atoms of a non-metal or metalloid to those atoms.", "The values leave out spin–orbit coupling.", "The remaining notes are on the crystal's structure and ground state.", "A partly filled 5f shell has several states in r²SCAN, and a calculation can end in one that is up to 0.1 eV per atom above the lowest, with another gap and another ranking of the magnetic orders.", "The ground state's moments on uranium are the spins alone, without the orbital moments that spin–orbit coupling brings. The real moments on uranium, and their order, may be quite different, or they may vanish.", "r²SCAN puts the filled 5f levels of uranium too high and the empty ones too low, so the real gap may be much wider than r²SCAN's.", "r²SCAN+rVV10 can choose the wrong magnetic order, or give one to a crystal that really has none."], "caution": "The crystal's structure or ground state is in some doubt; see the notes after the results.", "structure": {"cell": {"a": 14.761, "b": 4.08, "c": 7.798, "beta": 109.92}, "sites": [["K", "4i", 0.1349, 0, 0.5624], ["Cu", "4i", 0.3172, 0, 0.0112], ["U", "2a", 0, 0, 0], ["Se", "4i", 0.2014, 0, 0.1818], ["Se", "4i", 0.4786, 0, 0.2403]], "relaxed_in": "r²SCAN+rVV10", "starting_structure": "a calculated one from the Alexandria database"}, "values": {"mean_charges_e": {"K": 0.8, "Cu": 0.35, "U": 1.92, "Se": -1.06}, "charges_of_unlike_sites_e": {"Se1": -0.99, "Se2": -1.12}, "mean_basin_volumes_Å3": {"K": 21.0, "Cu": 14.2, "U": 20.3, "Se": 32.5}}, "ground_state": {"method": "r²SCAN+rVV10", "program": "our DFT code", "energy_above_hull_meV_per_atom": 0, "magnetic_order": "antiferromagnetic"}, "notes_on_the_results": {"notes": ["The remaining notes are on the crystal's structure and ground state.", "The ground state's band edges weren't searched for again with spin–orbit coupling, so its gap with that may be too wide."]}, "run_times": {"this_property": ["Our DFT code, r²SCAN+rVV10 single point with Bader charges (18 atoms, 100 k-points, spin-polarised): 2.4 min on 16 vCPUs (Intel Xeon)."]}}